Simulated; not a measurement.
{"series": "Selective deposition: Ru(PhEt)(Et-chd) [(1-ethyl-1,4-cyclohexadiene)(ethylbenzene)ruthenium], after each inhibitor, on two surfaces. The first is bare Cu(111), and the second is methylated amorphous SiO₂ (a model of SiOCH), with 2.8 Si–CH₃ and 1.4 OH per nm²", "what_changes": "the inhibitor", "about": "These values are gathered from the members' own records, and the series may have further members that aren't given here. A pair of members is compared in the methods that have both. The methods disagree on it if two put it in opposite orders, each by more than any stated margin, and it's otherwise too close to tell if one is within that margin. Signs are counted likewise. A percentage is null where the mean size is within the margin. Agreement between methods doesn't show that they're right.", "quantities": [{"quantity": "the inhibitor's binding energy on the first clean surface less that on the second, in eV, which is negative where the first binds it more strongly", "methods_and_checks": ["Plane-wave PAW DFT, on periodic slabs. Learned potentials quenched any glass and proposed the poses and paths, and r²SCAN+rVV10 refined the lowest, so it gives the structures, bond lengths and charges. The other functionals' energies are single points on those structures, with hybrids only where the slab has a gap. A lower pose or path may exist, and only a few sorts of first reaction were searched. This method's transition states missed our check against measurements: r²SCAN+rVV10 put 18 of 19, mostly of small molecules on silicon and metals, lower against the gas than experiments do, and was off by 0.38 eV on average (76% of their mean size, or 3.7 decades in a rate at 250 °C), and rev-vdW-DF2 by 0.30 eV (59%). A second check judged r²SCAN+rVV10's mean errors by pass marks that we fixed beforehand. Its measurements are mostly of small molecules, and its desorptions mostly of weakly bound ones, near 200 K. The 55 free-energy barriers to desorption from metals were 22% off, mostly too high, which passes, but is no better than guessing one value for all (rev-vdW-DF2 was 30% off, mostly too low, and misses). Without Au and Ag r²SCAN+rVV10's error is 32%, which would miss. The 31 on bare oxides and graphite were 18% off, which passes (rev-vdW-DF2 was 29% off, and misses). The 20 prefactors of desorption were 1.5 decades off, mostly too high, which only just passes, but is no better than guessing one value for all. The 16 free-energy barriers to a first reaction on metals were 26% off, mostly too low, which misses (rev-vdW-DF2 was 26% off, mostly too low, and misses). The 14 free-energy barriers to a layer's decomposition on metals were 51% off, mostly too high, which misses, and is no better than guessing one value for all (rev-vdW-DF2 was 50% off, and misses). The worst was four times too high, in a perfect layer that left its fragments no free site, and 3 more layers gave no value. The 10 chances that a precursor reacts at a collision were 4.2 decades off, too high in 8, which misses, and is no better than guessing one value for all (rev-vdW-DF2 was 4.0 decades off, too high in 8, and misses). About half of those references are our estimates from the dose that saturates a face, whereas the calculation is for its best site. The 12 chances that H₂ or CH₄ reacts at a collision with a metal were 1.6 decades off, too high in 12, which passes (rev-vdW-DF2 was 1.0 decades off, too high in 10, and passes). The 43 full layers' densities were 27% off, which misses. On metals the outcome was right for 42 of 43 molecules that react on heating, and 18 of 27 that leave whole, which misses. Another 5 of its slowest cases hadn't ended. No rate was checked for a precursor of Mo, Ru or Hf, on a native oxide, or for any precursor on a layer. These are calculated steps on ideal slabs, and no forecast of whether or where a film grows, even where the methods agree. A rule that we built on such steps called 22 of 50 published cases of selective deposition rightly (44%), where always saying “no selectivity” gets 25."], "members": [{"member": "AcOH [acetic acid]", "note": "Its binding on SiOCH has these doubts. The search for poses also met a reacted state (AcOH → C₂H₄O₂(CH₃)*, with what it took from the face in brackets) at about -1.0 eV in r²SCAN+rVV10, below the bound molecule and every product on the surface that is given. No path to it is given, so the molecule may be held more firmly than these values and rates suggest.", "r²SCAN+rVV10": 0.18, "rev-vdW-DF2": 0.32, "optB88-vdW": 0.43}, {"member": "BuSH [butanethiol]", "r²SCAN+rVV10": -0.39, "rev-vdW-DF2": -0.16, "optB88-vdW": -0.03}, {"member": "Hacac [acetylacetone (enol)]", "r²SCAN+rVV10": 0.03, "rev-vdW-DF2": 0.25, "optB88-vdW": 0.32}, {"member": "SiMe₂(NMe₂)₂ [bis(dimethylamino)dimethylsilane]", "r²SCAN+rVV10": -0.24, "rev-vdW-DF2": 0.09, "optB88-vdW": 0.16}, {"member": "SiMe₃(NMe₂) [(dimethylamino)trimethylsilane]", "r²SCAN+rVV10": -0.09, "rev-vdW-DF2": 0.13, "optB88-vdW": 0.17}, {"member": "aniline", "r²SCAN+rVV10": -0.25, "rev-vdW-DF2": 0.04, "optB88-vdW": 0.17}, {"member": "hexyne [3-hexyne]", "r²SCAN+rVV10": -1.14, "rev-vdW-DF2": -0.69, "optB88-vdW": -0.41}, {"member": "pyridine", "r²SCAN+rVV10": -0.14, "rev-vdW-DF2": 0.03, "optB88-vdW": 0.14}], "agreement": {"margin": 0.05, "all methods": {"on_each_member's_sign": {"agree": 2, "disagree": 4, "too_close_to_tell": 2}, "on_each_pair's_order": {"agree": 22, "disagree": 1, "too_close_to_tell": 5}}, "rev-vdW-DF2 against r²SCAN+rVV10": {"on_each_member's_sign": {"agree": 3, "disagree": 2, "too_close_to_tell": 3}, "on_each_pair's_order": {"agree": 23, "disagree": 1, "too_close_to_tell": 4}, "mean_difference": 0.256, "mean_absolute_difference_as_percent_of_the_mean_size": 83.3, "mean_absolute_difference_in_changes_between_members_as_percent_of_their_mean_size": 26.8}, "optB88-vdW against r²SCAN+rVV10": {"on_each_member's_sign": {"agree": 2, "disagree": 4, "too_close_to_tell": 2}, "on_each_pair's_order": {"agree": 22, "disagree": 0, "too_close_to_tell": 6}, "mean_difference": 0.374, "mean_absolute_difference_as_percent_of_the_mean_size": 121.5, "mean_absolute_difference_in_changes_between_members_as_percent_of_their_mean_size": 38.5}}}]}